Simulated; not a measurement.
{"material": "Ta₃B₄ on Si(110)", "family": "metallic compounds on silicon and germanium", "design": {"semiconductor": "Si", "face": "(110)", "contact": "Ta3B4"}, "name": "Ta₃B₄ on Si(110)", "semiconductor": "Si", "semiconductor_face": "(110)", "contact": "Ta3B4", "contact_structure": "relaxed from COD 1511517", "contact_space_group": "Immm", "spin": "none, so any magnetic order is left out", "terminating_element": null, "segregated_element": null, "method": "Periodic cells of alternating semiconductor and contact, each with two interfaces and its own orientation of the contact, which takes the strain. The learned potential PET-MAD chose each cell's endings and arrangement. Our DFT code then relaxed all but the semiconductor's middle in r²SCAN (PAW, 480 eV). A barrier joins r²SCAN's Fermi level to the bulk's HSE06 band edges through the electrostatic potential in that middle, with spin–orbit coupling in the valence edge. It and the interface energy are means of the cell's two interfaces. The interface energy is against the bulk semiconductor and the strained contact, whose strain energy is the learned potential's, at the chemical potentials given, which are in the middle of any range that is left free, and against the pure element for any added atoms. That with no reservoir has each cell at the potentials that favour it least, of those that the two crystals allow. A relaxation has settled once its forces are under 0.12 eV/Å and the next step promises under 0.03 eV, or once they are under 0.35 eV/Å and two steps have gained under 0.03 eV.", "check_against_measurements": {"summary": "This method failed its comparison with measurements on such contacts. Against published barriers of 12 compound contacts on Si and Ge, half of them sputtered nitrides and most with one reading, it was 0.30 eV off (root mean square). The difference between two contacts was 0.36 eV off, which is worse than the 0.26 eV of predicting none, and had the right sign in only 7 of 18 pairs that differ by 0.2 eV or more. Three of the nitrides, including the worst miss, had an amorphous layer at the interface, which the calculation lacks, but it fails without them too. SiGe and interface energies are unchecked. So these values are this method's, and aren't known to be a real contact's.", "properties": {}}, "notes": ["with one cell, the barrier is that of the arrangement found, and another search could give a different one", "every interface is clean and at 0 K; the search lets the outer 3 to 4 Å of each crystal mix, which for a reactive metal can take up most or all of the contact, as that may be only 11 Å thick", "the search is short and can miss the lowest arrangement, and the barriers have no image lowering or band bending", "the k-mesh is shifted to leave out the zone's centre, so states at a band's very edge aren't sampled; a negative barrier means that the Fermi level lies in the band, and its size is rough", "VASP supplied the band edges' small steps from the k-mesh to the true extrema, and the spin–orbit shift"], "electron_barrier_eV": 0.5, "hole_barrier_eV": 0.62, "hse06_band_gap_eV": 1.12, "interface_energy_J_per_m2": 1.43, "interface_energy_with_no_reservoir_J_per_m2": 2.17, "values_are": "means over the cells", "cells_without_a_result": 0, "barrier_standard_error_eV": 0.14, "barrier_standard_error_is": "from the 0.14 eV by which such a contact's cells usually scatter", "chemical_potentials_against_the_elements_eV": {"Si": 0.0, "Ta": -0.96, "B": -0.72}, "cells": [{"contact_face": "(001)", "contact_strains_percent": [1.4, 0.2], "area_angstrom2": 62.8, "formula": "B48Si80Ta42", "electron_barrier_eV": 0.5, "hole_barrier_eV": 0.62, "interface_energy_J_per_m2": 1.43, "k_mesh": [4, 4, 1], "largest_force_eV_per_angstrom": 0.087, "relaxation_settled": true, "thickest_mixed_layer_angstrom": 0.0, "contact_atoms": 90, "contact_atoms_over_3.6_angstrom_from_the_semiconductors": 58, "structure_from_the_learned_potential": {"lattice_angstrom": [[3.846, 5.44, 0.0], [-7.693, 5.44, 0.0], [-3.221, 0.894, 40.852]], "species": ["Ta", "Ta", "Ta", "Ta", "Ta", "Ta", "B", "B", "B", "B", "B", "B", "B", "B", "B", "B", "B", "B", "Ta", "Ta", "Ta", "Ta", "Ta", "Ta", "Si", "Si", "Si", "Si", "Si", "Si", "Si", "Si", "Si", "Si", "Si", "Si", "Si", "Si", "Si", "Si", "Si", "Si", "Si", "Si", "Si", "Si", "Si", "Si", "Si", "Si", "Si", "Si", "Si", "Si", "Si", "Si", "Si", "Si", "Si", "Si", "Si", "Si", "Si", "Si", "Si", "Si", "Si", "Si", "Si", "Si", "Si", "Si", "Si", "Si", "Si", "Si", "Si", "Si", "Si", "Si", "Si", "Si", "Si", "Si", "Si", "Si", "Si", "Si", "Si", "Si", "Si", "Si", "Si", "Si", "Si", "Si", "Si", "Si", "Si", "Si", "Si", "Si", "Si", "Si", "Ta", "Ta", "Ta", "Ta", "Ta", "Ta", "B", "B", "B", "B", "B", "B", "B", "B", "B", "B", "B", "B", "Ta", "Ta", "Ta", "Ta", "Ta", "Ta", "Ta", "Ta", "Ta", "Ta", "Ta", "Ta", "B", "B", "B", "B", "B", "B", "B", "B", "B", "B", "B", "B", "Ta", "Ta", "Ta", "Ta", "Ta", "Ta", "B", "B", "B", "B", "B", "B", "B", "B", "B", "B", "B", "B", "Ta", "Ta", "Ta", "Ta", "Ta", "Ta"], "cartesian_positions_angstrom": [[-0.636, 3.863, -16.045], [-1.269, 8.393, -16.044], [1.288, 6.582, -16.044], [-3.192, 5.674, -16.044], [-3.836, 10.207, -16.032], [-5.762, 7.488, -16.032], [-0.953, 6.127, -15.305], [-5.432, 5.22, -15.302], [-0.321, 1.595, -15.302], [-3.513, 7.946, -15.295], [1.607, 4.308, -15.295], [-2.876, 3.407, -15.289], [-2.227, 7.027, -14.339], [-6.722, 6.126, -14.338], [0.324, 5.226, -14.338], [-1.599, 2.498, -14.335], [-4.149, 4.315, -14.333], [-4.798, 8.846, -14.315], [-4.449, 6.579, -13.494], [2.546, 5.673, -13.494], [-0.002, 7.482, -13.489], [-1.9, 4.77, -13.487], [-2.512, 9.292, -13.472], [0.61, 2.961, -13.472], [-6.724, 6.128, -12.216], [-2.241, 7.094, -12.066], [0.344, 5.159, -12.062], [-4.051, 4.325, -11.989], [-1.694, 2.483, -11.991], [-5.522, 7.933, -11.402], [-4.074, 9.76, -11.399], [-2.005, 6.667, -9.703], [0.1, 5.588, -9.7], [-3.89, 5.231, -9.681], [-1.862, 1.585, -9.68], [-5.713, 6.71, -9.446], [-0.041, 0.102, -9.444], [-1.964, 8.095, -7.771], [0.056, 4.154, -7.772], [-3.879, 4.006, -7.703], [-1.877, 2.805, -7.7], [1.936, 2.738, -7.629], [-3.843, 9.512, -7.628], [-1.936, 6.783, -5.798], [-5.768, 6.796, -5.739], [-1.9, 1.388, -5.792], [-3.862, 5.416, -5.791], [0.007, 0.008, -5.736], [0.02, 5.461, -5.796], [-3.846, 4.08, -3.846], [-3.846, 9.519, -3.846], [0.0, 4.08, -3.846], [-1.923, 8.159, -3.846], [1.923, 2.72, -3.846], [-1.923, 2.72, -3.846], [-1.923, 6.8, -1.923], [-5.77, 6.8, -1.923], [-1.923, 1.36, -1.923], [-3.846, 5.44, -1.923], [0.0, 0.0, -1.923], [0.0, 5.44, -1.923], [-3.846, 4.08, 0.0], [-3.846, 9.519, 0.0], [0.0, 4.08, 0.0], [-1.923, 8.159, 0.0], [1.923, 2.72, 0.0], [-1.923, 2.72, 0.0], [-1.923, 6.8, 1.923], [-5.77, 6.8, 1.923], [-1.923, 1.36, 1.923], [-3.846, 5.44, 1.923], [0.0, 0.0, 1.923], [0.0, 5.44, 1.923], [-3.846, 4.08, 3.846], [-3.846, 9.519, 3.846], [0.0, 4.08, 3.846], [-1.923, 8.159, 3.846], [1.923, 2.72, 3.846], [-1.923, 2.72, 3.846], [-1.93, 6.791, 5.736], [-5.755, 6.823, 5.789], [-1.943, 1.339, 5.796], [-3.848, 5.444, 5.738], [0.012, 0.016, 5.797], [-0.023, 5.412, 5.792], [-3.858, 4.061, 7.625], [-1.926, 8.166, 7.627], [-0.047, 3.996, 7.698], [1.954, 2.796, 7.697], [-3.805, 9.582, 7.769], [-1.978, 2.646, 7.77], [-3.908, 5.528, 9.441], [-1.886, 6.694, 9.441], [-5.727, 7.011, 9.673], [-0.063, 5.216, 9.679], [0.082, 0.135, 9.698], [1.822, 6.651, 9.699], [-1.697, 7.918, 11.392], [-4.096, 4.306, 11.395], [-5.569, 7.912, 11.986], [-0.218, 4.305, 11.986], [-3.52, 10.583, 12.059], [-2.266, 1.641, 12.063], [-2.895, 6.113, 12.214], [-3.259, 8.388, 13.466], [-2.532, 3.839, 13.468], [1.928, 4.757, 13.481], [-0.024, 2.028, 13.482], [-5.167, 5.66, 13.489], [-0.622, 6.566, 13.489], [-0.972, 8.832, 14.31], [-5.467, 7.924, 14.326], [-0.323, 4.301, 14.326], [-7.388, 5.213, 14.331], [1.599, 7.013, 14.333], [-2.896, 6.113, 14.335], [0.952, 3.393, 15.281], [-2.259, 9.734, 15.29], [-3.531, 2.492, 15.29], [-4.186, 7.021, 15.296], [-1.603, 5.206, 15.296], [2.875, 6.113, 15.3], [-1.934, 7.474, 16.027], [-3.854, 4.753, 16.027], [0.636, 5.659, 16.038], [-6.424, 6.567, 16.038], [-1.287, 2.939, 16.039], [-4.501, 9.288, 16.039], [0.311, 7.929, 17.854], [-1.612, 5.21, 17.855], [-2.251, 9.742, 17.854], [-4.176, 7.021, 17.855], [2.876, 6.116, 17.858], [0.953, 3.396, 17.858], [0.631, 5.662, 18.565], [-1.293, 2.942, 18.564], [-1.933, 7.474, 18.562], [-3.856, 4.755, 18.561], [-4.497, 9.287, 18.564], [-6.42, 6.568, 18.565], [-0.651, 6.568, 19.533], [-2.574, 3.848, 19.532], [-3.214, 8.38, 19.532], [-5.138, 5.66, 19.532], [1.913, 4.754, 19.534], [-0.01, 2.035, 19.534], [-2.892, 6.114, 20.423], [-0.969, 8.834, 20.422], [-5.458, 7.928, 20.423], [-3.534, 10.647, 20.423], [-0.329, 4.302, 20.424], [1.594, 7.022, 20.424], [-0.649, 6.567, 21.313], [-2.573, 3.847, 21.314], [-3.214, 8.38, 21.312], [-5.137, 5.66, 21.312], [1.914, 4.754, 21.314], [-0.009, 2.035, 21.314], [-1.931, 7.473, 22.283], [-3.854, 4.753, 22.284], [-4.496, 9.287, 22.284], [-6.419, 6.568, 22.283], [0.633, 5.661, 22.286], [-1.29, 2.941, 22.286], [-1.609, 5.207, 22.992], [0.313, 7.927, 22.991], [-4.174, 7.021, 22.988], [-2.251, 9.74, 22.988], [0.953, 3.395, 22.992], [2.877, 6.115, 22.991]]}, "structure_relaxed_in_r2scan": {"lattice_angstrom": [[3.846, 5.44, 0.0], [-7.693, 5.44, 0.0], [-3.224, 0.896, 40.819]], "species": ["Ta", "Ta", "Ta", "Ta", "Ta", "Ta", "B", "B", "B", "B", "B", "B", "B", "B", "B", "B", "B", "B", "Ta", "Ta", "Ta", "Ta", "Ta", "Ta", "Si", "Si", "Si", "Si", "Si", "Si", "Si", "Si", "Si", "Si", "Si", "Si", "Si", "Si", "Si", "Si", "Si", "Si", "Si", "Si", "Si", "Si", "Si", "Si", "Si", "Si", "Si", "Si", "Si", "Si", "Si", "Si", "Si", "Si", "Si", "Si", "Si", "Si", "Si", "Si", "Si", "Si", "Si", "Si", "Si", "Si", "Si", "Si", "Si", "Si", "Si", "Si", "Si", "Si", "Si", "Si", "Si", "Si", "Si", "Si", "Si", "Si", "Si", "Si", "Si", "Si", "Si", "Si", "Si", "Si", "Si", "Si", "Si", "Si", "Si", "Si", "Si", "Si", "Si", "Si", "Ta", "Ta", "Ta", "Ta", "Ta", "Ta", "B", "B", "B", "B", "B", "B", "B", "B", "B", "B", "B", "B", "Ta", "Ta", "Ta", "Ta", "Ta", "Ta", "Ta", "Ta", "Ta", "Ta", "Ta", "Ta", "B", "B", "B", "B", "B", "B", "B", "B", "B", "B", "B", "B", "Ta", "Ta", "Ta", "Ta", "Ta", "Ta", "B", "B", "B", "B", "B", "B", "B", "B", "B", "B", "B", "B", "Ta", "Ta", "Ta", "Ta", "Ta", "Ta"], "cartesian_positions_angstrom": [[-0.637, 3.862, -16.004], [-1.27, 8.388, -16.002], [1.285, 6.577, -16.003], [-3.19, 5.676, -16.002], [-3.837, 10.204, -15.998], [-5.76, 7.486, -15.998], [-0.952, 6.125, -15.266], [-5.424, 5.214, -15.279], [-0.328, 1.596, -15.283], [-3.515, 7.947, -15.24], [1.609, 4.305, -15.245], [-2.877, 3.405, -15.257], [-2.23, 7.029, -14.297], [-6.723, 6.125, -14.299], [0.326, 5.221, -14.299], [-1.611, 2.494, -14.292], [-4.139, 4.316, -14.288], [-4.8, 8.846, -14.267], [-4.468, 6.569, -13.456], [2.562, 5.678, -13.459], [-0.016, 7.479, -13.464], [-1.887, 4.772, -13.465], [-2.496, 9.314, -13.438], [0.591, 2.936, -13.442], [-6.724, 6.126, -12.155], [-2.329, 7.14, -12.01], [0.429, 5.11, -12.011], [-4.034, 4.322, -11.957], [-1.72, 2.494, -11.962], [-5.541, 7.959, -11.415], [-4.06, 9.732, -11.415], [-2.006, 6.662, -9.7], [0.099, 5.582, -9.7], [-3.889, 5.219, -9.672], [-1.866, 1.589, -9.675], [-5.72, 6.704, -9.461], [-0.036, 0.104, -9.46], [-1.973, 8.091, -7.773], [0.062, 4.154, -7.772], [-3.886, 3.994, -7.695], [-1.873, 2.813, -7.696], [1.935, 2.733, -7.639], [-3.846, 9.511, -7.639], [-1.94, 6.782, -5.803], [-5.767, 6.795, -5.746], [-1.898, 1.393, -5.794], [-3.865, 5.41, -5.793], [0.003, 0.008, -5.745], [0.023, 5.462, -5.801], [-3.846, 4.08, -3.846], [-3.846, 9.519, -3.846], [0.0, 4.08, -3.846], [-1.923, 8.159, -3.846], [1.923, 2.72, -3.846], [-1.923, 2.72, -3.846], [-1.923, 6.8, -1.923], [-5.77, 6.8, -1.923], [-1.923, 1.36, -1.923], [-3.846, 5.44, -1.923], [0.0, 0.0, -1.923], [0.0, 5.44, -1.923], [-3.846, 4.08, 0.0], [-3.846, 9.519, 0.0], [0.0, 4.08, 0.0], [-1.923, 8.159, 0.0], [1.923, 2.72, 0.0], [-1.923, 2.72, 0.0], [-1.923, 6.8, 1.923], [-5.77, 6.8, 1.923], [-1.923, 1.36, 1.923], [-3.846, 5.44, 1.923], [0.0, 0.0, 1.923], [0.0, 5.44, 1.923], [-3.846, 4.08, 3.846], [-3.846, 9.519, 3.846], [0.0, 4.08, 3.846], [-1.923, 8.159, 3.846], [1.923, 2.72, 3.846], [-1.923, 2.72, 3.846], [-1.927, 6.792, 5.746], [-5.75, 6.829, 5.793], [-1.946, 1.338, 5.802], [-3.849, 5.444, 5.747], [0.017, 0.018, 5.803], [-0.026, 5.407, 5.794], [-3.857, 4.066, 7.641], [-1.923, 8.167, 7.642], [-0.05, 3.988, 7.698], [1.962, 2.805, 7.696], [-3.797, 9.588, 7.774], [-1.983, 2.645, 7.773], [-3.897, 5.535, 9.464], [-1.887, 6.695, 9.464], [-5.728, 7.021, 9.674], [-0.056, 5.211, 9.677], [0.083, 0.136, 9.703], [1.825, 6.657, 9.703], [-1.71, 7.948, 11.419], [-4.076, 4.281, 11.42], [-5.587, 7.921, 11.96], [-0.195, 4.301, 11.964], [-3.439, 10.539, 12.014], [-2.351, 1.691, 12.015], [-2.892, 6.114, 12.161], [-3.275, 8.366, 13.443], [-2.513, 3.864, 13.446], [1.941, 4.762, 13.47], [-0.036, 2.027, 13.47], [-5.147, 5.673, 13.462], [-0.638, 6.56, 13.464], [-0.969, 8.834, 14.272], [-5.477, 7.924, 14.294], [-0.311, 4.306, 14.296], [-7.385, 5.211, 14.303], [1.597, 7.02, 14.304], [-2.892, 6.115, 14.305], [0.953, 3.395, 15.262], [-2.254, 9.733, 15.245], [-3.532, 2.496, 15.25], [-4.192, 7.026, 15.285], [-1.596, 5.205, 15.288], [2.876, 6.115, 15.272], [-1.932, 7.476, 16.004], [-3.856, 4.755, 16.003], [0.639, 5.664, 16.009], [-6.426, 6.565, 16.008], [-1.286, 2.939, 16.01], [-4.5, 9.292, 16.009], [0.312, 7.928, 17.836], [-1.614, 5.211, 17.831], [-2.254, 9.741, 17.839], [-4.176, 7.02, 17.83], [2.876, 6.115, 17.832], [0.953, 3.395, 17.827], [0.632, 5.661, 18.55], [-1.291, 2.941, 18.548], [-1.931, 7.474, 18.546], [-3.855, 4.753, 18.546], [-4.499, 9.288, 18.546], [-6.422, 6.568, 18.548], [-0.647, 6.571, 19.506], [-2.574, 3.846, 19.504], [-3.214, 8.381, 19.506], [-5.139, 5.659, 19.507], [1.913, 4.755, 19.507], [-0.009, 2.035, 19.507], [-2.895, 6.115, 20.415], [-0.969, 8.834, 20.413], [-5.456, 7.927, 20.414], [-3.538, 10.649, 20.414], [-0.332, 4.302, 20.414], [1.594, 7.022, 20.412], [-0.653, 6.565, 21.321], [-2.573, 3.85, 21.323], [-3.214, 8.381, 21.321], [-5.138, 5.661, 21.32], [1.914, 4.755, 21.321], [-0.008, 2.037, 21.32], [-1.933, 7.475, 22.278], [-3.856, 4.755, 22.28], [-4.495, 9.287, 22.281], [-6.418, 6.568, 22.279], [0.63, 5.662, 22.281], [-1.292, 2.944, 22.281], [-1.613, 5.208, 22.99], [0.314, 7.925, 22.995], [-4.176, 7.021, 22.994], [-2.254, 9.741, 23.0], [0.953, 3.395, 22.988], [2.875, 6.116, 22.996]]}}], "notes_on_the_results": {"notes": ["the search could add or remove atoms at the chemical potentials given, as if from a reservoir, and the interface energy includes what that gained; had the two crystals been their only source, with pure elements left over, the same cells would give 2.17 J/m², or less if those elements reacted in turn"]}, "run_times": ["structure search with the learned potential PET-MAD, 3 runs (170 to 240 atoms): 683 to 1,006 s each on 16 vCPUs (AMD EPYC, Intel Xeon).", "r²SCAN relaxation in our DFT code (170 atoms): 128 s on 16 vCPUs (Intel Xeon).", "r²SCAN single point in our DFT code (170 atoms): 493 s on 16 vCPUs (AMD EPYC)."]}